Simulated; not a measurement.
{"formula": "Ca5Ni17Ge8", "space_group": "Amm2", "property": "orbital make-up of the electronic states", "method": {"name": "r²SCAN, with Löwdin's projections of the states", "program": "our DFT code", "known_error": "In our tests on 61 crystals, our DFT code and VASP agreed within 0.05 eV on a centre and 1 point on a share nine times in ten, but another choice of orbitals often changes a share by 10 to 60% of itself, and typically moves a centre by 0.1 eV, or by 0.3 for an early metal's d and 0.7 for a metal's p."}, "notes": ["Our DFT code projects the states on free atoms' orbitals, made orthogonal by Löwdin's method, and our own script averages over energy, so counts and shares are approximate.", "A shell's centre is the mean energy of the middle 80% of its filled states, over all its element's atoms, and its marks are the means around their 10% and 90% points. Its count includes its share of the bonds, so a formally empty shell has one too.", "Energies are from the Fermi level, and states are counted down to −12 eV, or −17 for Ge 4s and Ge 4p. A shell may have gaps between its marks, so its centre is a mean and needn't be a level. Weight in a distant band can pull a mark far out, and the centre too.", "Densities of states are of both spins, and are converged to about 5%, except beside narrow peaks and in dips. Those at the Fermi level are averaged over about 0.1 eV, so beside a steep edge they take in its tail.", "The rest of the states lies in shells that aren't named, such as most elements' outer s, or in no orbital, as between the atoms. Most metals' empty p shells aren't projected on, so their neighbours' counts and shares take in part of that weight.", "The empty d shell of Ca is projected on for the shares, and not for the counts.", "The d shell of Ca is wide enough to take in part of the neighbours' states, so its weight at the Fermi level can be too high."], "structure": {"cell": {"a": 3.987, "b": 25.004, "c": 8.922}, "sites": [["Ca", "2a", 0, 0, 0], ["Ca", "4d", 0, 0.1946, 0.2344], ["Ca", "4e", 0.5, 0.105, 0.5056], ["Ni", "2b", 0.5, 0, 0.2901], ["Ni", "4d", 0, 0.0486, 0.6963], ["Ni", "4d", 0, 0.0631, 0.2687], ["Ni", "4d", 0, 0.1118, 0.0187], ["Ni", "4d", 0, 0.2015, 0.576], ["Ni", "4d", 0, 0.2137, 0.9181], ["Ni", "4e", 0.5, 0.0848, 0.8533], ["Ni", "4e", 0.5, 0.1658, 0.0037], ["Ni", "4e", 0.5, 0.1983, 0.747], ["Ge", "2a", 0, 0, 0.4594], ["Ge", "2b", 0.5, 0, 0.738], ["Ge", "4d", 0, 0.1378, 0.7643], ["Ge", "4e", 0.5, 0.085, 0.1459], ["Ge", "4e", 0.5, 0.2402, 0.499]], "relaxed_in": "r²SCAN", "starting_structure": "a calculated one from the Materials Project"}, "values": {"filled_shells": {"Ni 3d": {"electrons_per_atom": 8.9, "centre_eV": -1.97, "lower_mark_eV": -3.6, "upper_mark_eV": -0.8}, "Ge 4s": {"electrons_per_atom": 1.5, "centre_eV": -9.58, "lower_mark_eV": -10.9, "upper_mark_eV": -5.2}, "Ge 4p": {"electrons_per_atom": 3.4, "centre_eV": -3.85, "lower_mark_eV": -5.9, "upper_mark_eV": -1.0}}, "states_at_the_fermi_level_per_eV_per_atom": 0.54, "mean_states_per_eV_per_atom_in_ranges_from_the_fermi_level": {"−1.5 to 0 eV": 1.45, "−0.3 to 0 eV": 0.5, "0 to 0.3 eV": 0.52, "0 to 1.5 eV": 0.45}, "shares_at_the_fermi_level_percent": {"Ni 3d": 61, "Ge 4p": 20, "Ca 3d": 7, "Ge 4s": 1, "the rest": 11}, "states_at_the_fermi_level_per_eV_per_atom_of_its_element": {"Ca 3d": 0.22, "Ni 3d": 0.57, "Ge 4s": 0.029, "Ge 4p": 0.41}}, "ground_state": {"method": "r²SCAN", "program": "our DFT code", "energy_above_hull_meV_per_atom": 0, "magnetic_order": "none"}, "notes_on_the_results": {"notes": ["Within 1.5 eV of the Fermi level the density of states, per eV and atom and averaged over about 0.1 eV, is highest (2.95) at −1.25 eV. It stays above half of that from −2.93 to −0.88 eV, which reaches beyond those 1.5 eV. Within 1.5 eV of the Fermi level it is lowest (0.33) at +1.30 eV."]}, "run_times": {"this_property": ["Our DFT code, r²SCAN single point with density of states, 2 runs (30 atoms, 225 k-points, 1,088-point k-mesh for the density of states): 8.1 to 8.5 min each on 16 vCPUs (AMD EPYC).", "Of these, the runs added for the analysis of the shells (methods run: r²SCAN) used 2.3 vCPU-hours.", "Of these, the runs added for the analysis of the Fermi level (methods run: r²SCAN) used 2.2 vCPU-hours.", "A calculation may also rest on runs that weren't added for it."]}}